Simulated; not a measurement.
{"formula": "Tl2MnAs2S5", "space_group": "Cmce", "property": "relaxed structure and formation energy", "method": {"name": "r²SCAN", "program": "our DFT code", "known_error": "On compounds other than oxides and halides in our tests, it missed measured formation enthalpies by 0.06 eV per atom and volumes by 1.6% on average. Its competing phases and elements may have used any of our builds. Put on one zero, their energies agreed within 0.13 meV per atom in nine of ten, but about one magnetic run in fifty ended in another state."}, "notes": ["The values with spin–orbit coupling rest on a further run, with no atom moved and the spins started along c. All the others leave it out. In our tests on six compounds, our DFT code and VASP differed by 0.01 eV per atom on average in the coupling's effect on the formation energy.", "The hull is built from a list of measured and predicted phases of these elements, in the same method. Most of those were relaxed by a learned potential and then loosely by DFT, which in a few left the potential's cell as it was.", "In our tests the cohesive energies of 22 transition metals missed by 0.4 eV per atom on average, and a compound carries its elements' errors in proportion.", "Without spin–orbit coupling, which lowers free atoms of Tl, Pb, Bi and Po, the cohesive energy is too high.", "A label such as Tl1 counts that element's sites, in the structure's order.", "Our list of phases has no other structure of this formula, so none was compared.", "r²SCAN can choose the wrong magnetic order, or give one to a crystal that really has none."], "caution": "Some of these results are doubtful; see the notes after them.", "structure": {"cell": {"a": 15.489, "b": 7.672, "c": 16.892}, "sites": [["Tl", "8d", 0.1474, 0, 0], ["Tl", "8f", 0, 0.0931, 0.1785], ["Mn", "8e", 0.25, 0.1503, 0.25], ["As", "16g", 0.1158, 0.0288, 0.6071], ["S", "8f", 0, 0.1598, 0.3807], ["S", "16g", 0.1354, 0.1039, 0.7355], ["S", "16g", 0.2195, 0.171, 0.3984]], "relaxed_in": "r²SCAN", "before_relaxation": {"source": "a measured one from the Crystallography Open Database", "space_group": "Cmce", "cell": {"a": 15.328, "b": 7.662, "c": 16.633}, "sites": [["Tl", "8d", 0.1431, 0, 0], ["Tl", "8f", 0, 0.0874, 0.1745], ["Mn", "8e", 0.25, 0.1436, 0.25], ["As", "16g", 0.1161, 0.0348, 0.604], ["S", "8f", 0, 0.155, 0.3843], ["S", "16g", 0.1331, 0.1097, 0.7336], ["S", "16g", 0.2193, 0.1696, 0.4014]]}}, "values": {"formation_energy_eV_per_atom": -0.484, "energy_above_hull_meV_per_atom": 6, "cohesive_energy_eV_per_atom": 3.27, "band_gap_eV": 1.54, "gap_is_direct": false, "least_direct_gap_eV": 1.71, "density_g_per_cm3": 5.12, "volume_Å3_per_atom": 25.09, "magnetic_order": "antiferromagnetic", "kind_of_order_is_decided_in_this_method": true, "net_moment_μB_per_formula_unit": 0.0, "formation_energy_with_spin_orbit_eV_per_atom": -0.456, "band_gap_with_spin_orbit_eV": 1.5, "dimensions_of_bonding": 3, "is_polar": false, "nearest_neighbours_Å": {"As–S": 2.22, "Mn–S": 2.56, "Tl–S": 2.96}, "neighbours": {"Tl1": "4 S (2 at 2.99 and 2 at 3.25 Å) [TlS₄, all to one side, with angles of 74, 78, 93 and 140°]", "Tl2": "6 S at 2.96 to 3.47 Å", "Mn": "6 S (2 at 2.56, 2 at 2.60 and 2 at 2.65 Å) [MnS₆ octahedron, angles 80 to 105°]", "As": "3 S (1 at 2.22, 1 at 2.26 and 1 at 2.31 Å) [AsS₃ trigonal pyramid]", "S1": "2 As at 2.31 Å (102° apart) and 2 Tl at 3.45 and 3.47 Å", "S2": "1 As at 2.26 Å, 2 Mn at 2.60 and 2.65 Å and 2 Tl at 2.96 and 3.28 Å", "S3": "1 As at 2.22 Å, 1 Mn at 2.56 Å (As–S–Mn 93°) and 2 Tl at 2.99 and 3.25 Å"}, "shortest_distances_of_other_pairs_Å": {"Tl–As": 3.62, "Mn–Mn": 3.84, "Tl–Tl": 3.85}, "lowest_mixture_of_other_formulas": [{"formula": "TlAsS2", "space_group": "P2_1/c", "share_of_atoms": 0.8, "formation_energy_eV_per_atom": -0.332, "structure_is_from": "the Materials Project"}, {"formula": "MnS", "space_group": "F-43m", "share_of_atoms": 0.2, "formation_energy_eV_per_atom": -1.12, "structure_is_from": "the Materials Project"}], "energy_above_that_mixture_meV_per_atom": 6}, "measured": ["Measured at 293 K: a = 15.328 Å, b = 7.662 Å and c = 16.633 Å (Kasatkin et al., Journal of Geosciences, 2021; COD 1566214). The relaxed volume is 2.8% larger. In the measured cell, the relaxed fractional coordinates put every atom within 0.08 Å of its measured place.", "Measured: volume 24.42 Å³/atom (293 K, diffraction).", "Measured: volume 24.29 Å³/atom (diffraction)."], "notes_on_the_results": {"notes": ["DFT reaches this structure both by itself and after a learned potential has taken the relaxation's first steps. No distortion of lower symmetry was looked for, except any that an order of spins or orbitals brings, so the crystal may be unstable against one.", "Through its 4 S, Tl1 shares edges with 2 Tl, and corners with 4 Mn and 4 As. Through its 6 S, Tl2 shares faces with 2 Tl, edges with 2 Mn and 2 As, and corners with 4 Mn and 4 As. Through its 6 S, Mn shares edges with 2 Tl, 2 Mn and 2 As, and corners with 8 Tl and 2 As. Through its 3 S, As shares edges with 1 Tl and 1 Mn, and corners with 4 Tl, 1 Mn and 1 As (As–S–As 102°).", "The formation energy is relative to hcp Tl, antiferromagnetic δ-Mn (lower in r²SCAN than its usual form), black As (not its usual form) and orthorhombic S₈.", "The MnS in the mixture lies 45 meV per atom below its usual form, which is in space group Fm-3m (COD 9008675).", "The relaxed crystal is itself among the listed phases, one from the Materials Project, and the Materials Project or the COD lists a sample in its space group.", "The band gap is indirect, from a point near k = (0.03, 0.56, 0) to the zone-boundary point k = (1, 0, 0). The least direct gap lies at a point near k = (0.03, 0.56, 0). Here k is in the reciprocal axes of the conventional cell.", "Without a U, the gap in r²SCAN of a compound with moments on an open d shell can be several times too narrow."]}, "run_times": {"relaxation_and_ground_state": ["The learned potential PET-OMat, first guess at the structure, which DFT may not use (40 atoms): 12 s on 4 vCPUs (AMD EPYC).", "Our DFT code, r²SCAN single point, 21 runs (spin-polarised): from 10 s (40 atoms, 12 k-points, light settings) to 44 s (80 atoms, 8 k-points, light settings) on 16 vCPUs (AMD EPYC), summing to 7.4 min.", "Our DFT code, r²SCAN relaxation, 4 runs (40 atoms, spin-polarised): from 36 s (12 k-points, 9 steps) to 91 s (48 k-points, 4 steps) on 16 vCPUs (AMD EPYC), summing to 3.5 min.", "Our DFT code, r²SCAN single point with band energies, 5 runs (40 atoms, spin-polarised): from 35 s (12 k-points, bands at 10 k-points) to 2.6 min (48 k-points, bands at 55 k-points) on 16 vCPUs (AMD EPYC), summing to 8.3 min.", "Our DFT code, r²SCAN+SOC single point with band energies (40 atoms, 12 k-points, bands at 10 k-points): 85 s on 16 vCPUs (AMD EPYC).", "Together these used 5.5 vCPU-hours."]}}